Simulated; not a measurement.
{"formula": "CsKMn2Cl6", "space_group": "C2/c", "property": "effective masses", "method": {"name": "r²SCAN+U+rVV10 without spin–orbit coupling or phonons, as the bare bands' conductivity masses, averaged over each edge's carriers at 300 K", "program": "The DFT code and BoltzTraP2 26.3.1"}, "notes": ["A carrier's mass is the harmonic mean over directions.", "The distance to the next band is the least at one k-point, among the states within 0.1 eV of the edge.", "The moments are held in their order, which a real crystal may have lost at 300 K. Another order, even of nearly the same energy, can halve or double a heavy mass.", "Values are capped at 50 mₑ. A heavier mass is only rough, and the interpolation's noise can make it far too light.", "These masses can depend strongly on the U, and with the same U two codes differed by a quarter in one of our tests. Real carriers in such a crystal may hop as small polarons, which are left out.", "The remaining notes are on the crystal's structure and ground state.", "In our tests on five chlorides and bromides, the gap in r²SCAN with a U was up to 1.5 eV too narrow.", "r²SCAN+U+rVV10 can choose the wrong magnetic order, or give one to a crystal that really has none."], "caution": "Some of these results are doubtful; see the notes after them.", "values": {"electron_mass_mₑ": 0.62, "electron_masses_by_direction_mₑ": {"at 13° from c": 0.57, "at 13° from the normal to the bc plane": 0.62, "along b": 0.67}, "electron_density_of_states_mass_mₑ": 0.59, "effective_density_of_conduction_states_at_300_K_per_cm3": 1.1e+19, "conduction_bottom_at": "Γ", "distance_to_the_next_conduction_band_of_its_spin_eV": 0.2, "hole_mass_mₑ": 18, "hole_masses_by_direction_mₑ": {"at 4° from a": 11, "along b": 16, "at 4° from the normal to the ab plane": "over 50"}, "hole_density_of_states_mass_mₑ": 12, "effective_density_of_valence_states_at_300_K_per_cm3": 1.1e+21, "valence_top_at": "Γ", "distance_to_the_next_valence_band_of_its_spin_eV": 0.02}, "structure": {"cell": {"a": 14.17, "b": 12.64, "c": 7.331, "beta": 103.79}, "sites": [["Cs", "4e", 0, 0.1844, 0.25], ["K", "4e", 0, 0.6042, 0.25], ["Mn", "8f", 0.2185, 0.092, 0.7577], ["Cl", "8f", 0.1132, 0.4148, 0.1573], ["Cl", "8f", 0.1417, 0.0284, 0.0027], ["Cl", "8f", 0.1617, 0.2612, 0.6684]], "relaxed_in": "r²SCAN+U+rVV10 (U = 1.7 eV on Mn)", "starting_structure": "a calculated one from the Alexandria database"}, "ground_state": {"method": "r²SCAN+U+rVV10", "program": "dft", "energy_above_hull_meV_per_atom": 98, "magnetic_order": "antiferromagnetic"}, "notes_on_the_results": {"notes": ["Holes, whose edge lies at Γ: 10.7 mₑ at 4° from a, 16.0 along b and 150 at 4° from the normal to the ab plane, with a harmonic mean of 18.4. Their density-of-states mass, with all bands and valleys, is 12.1 mₑ. At the edge's own wavevector, the next band of its spin lies 0.04 eV lower. Among the states within 0.1 eV of the edge, that vertical distance falls to about 0.02 eV."], "on_the_method": {"known_error": "We have no test on magnets or on bands as narrow as its holes', whose masses depend strongly on the functional and the U, and whose real carriers often hop as small polarons."}}, "run_times": {"this_property": ["r²SCAN+U+rVV10 single point with band energies, 6 runs (20 atoms, 75 k-points, spin-polarised): from 31 s (bands at 1 k-point) to 4.2 min (bands at 320 k-points) on 16 vCPUs (Intel Xeon), summing to 16 min.", "BoltzTraP2, band interpolation and Boltzmann transport (20 atoms, 28 bands, 282 irreducible k-points): 5 s on 4 vCPUs (AMD EPYC).", "Together these used 4.1 vCPU-hours."]}}